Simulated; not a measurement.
{"material": "amorphous La₀.₆Y₀.₄O₀.₉₁N₀.₃₉ on GaN", "family": "amorphous insulators on GaN and silicon carbide", "design": {"channel": "GaN", "host": "La", "guest": "Y", "share": 0.4, "nitrogen": 0.3}, "what": "one periodic stack of amorphous La₀.₆Y₀.₄O₀.₉₁N₀.₃₉ and GaN(0001), with two interfaces", "formula": "Ga120La26Y17H18N139O45", "method": "Quenched from the melt with the learned potential PET-MAD, and partly relaxed in r²SCAN with the channel's inner planes held. The barriers use this stack's line-up, HSE06 edges for the channel, and dielectric-dependent PBE0 edges for the vibrating glass. The channel is two mirrored halves, whose backs are capped with hydrogen and face each other across a gap.", "check_against_measurements": {"summary": "Barriers for holes were compared with 18 photoemission values from three groups, mostly of simple oxides on GaN. A change of insulator within one group's values was 0.63 eV off, against 1.03 eV for predicting no change, but among the metal oxides alone it was hardly better than predicting no change. Barriers for electrons failed the same check (1.6 eV off, no better than no change), and oxynitrides, the interface's own dipole and the other properties are unchecked.", "properties": {"barrier for holes": {"bar": "missed, with an error in a change of 0.63 eV, where 0.5 was allowed and predicting no change gives 1.03", "least_change_taken_as_resolved": "0.65 eV"}}, "failed": {"barrier for electrons": "an error in a change of 1.63 eV, against a bar of 0.50 and 1.60 for predicting no change"}}, "known_limit": "Against 12 measured cases on GaN and SiC, ten of this method's conduction edges were within about 0.8 eV, as often high as low. MgO's was about 3 eV too low, and that of an oxide of Al and Ti 1.5 eV too high. So a change in the barrier for electrons between insulators was no better than predicting none.", "caveats": ["By our own rule, a cell is partly crystallised if its cations' strongest Bragg peak is over half a perfect crystal's. Glassy ones have 0.15 to 0.4 of it, and some lie between.", "The hybrid's gaps of these glasses can miss those of real films by about 2 eV either way. Silica's is 9.9 eV against a measured 8.9 (Afanas'ev and Stesmans, 2000), and MgO's barriers on GaN are 2.3 eV for holes and 0.1 for electrons, against a measured 1.2 and 2.8 (Supardan and colleagues, 2019)."], "against_photoemission": "This very pair wasn't compared. In the check's La₂O₃ on GaN, the barrier for holes is 0.97 eV below one group's measured value. Nitrogen moves the valence edge, and this design may miss by another amount.", "quench_ps": 13.8, "partly_crystallised": false, "strongest_bragg_peak_of_the_cations": 0.45, "barriers_ev": {"electrons": 0.98, "holes": -1.037}, "r2scan_gap_at_one_k_point_ev": 0.846, "largest_force_left_ev_angstrom": 0.308, "structure_from_learned_potential": {"lattice_angstrom": [[9.567, 5.524, 0.0], [-9.567, 5.524, 0.0], [0.0, 0.0, 49.051]], "sites_fractional": [["Ga", 0.0064, 0.5112, 0.5751], ["Ga", 0.1651, 0.8365, 0.5636], ["Ga", 0.0183, 0.001, 0.5752], ["Ga", 0.1648, 0.3326, 0.5782], ["Ga", 0.3485, 0.666, 0.5745], ["Ga", 0.3406, 0.1815, 0.5746], ["Ga", 0.5068, 0.5044, 0.5618], ["Ga", 0.677, 0.8467, 0.5724], ["Ga", 0.495, 0.9973, 0.5725], ["Ga", 0.6791, 0.3326, 0.5739], ["Ga", 0.8186, 0.6607, 0.5751], ["Ga", 0.8361, 0.1647, 0.5628], ["N", 0.179, 0.6716, 0.5607], ["N", 0.3339, 0.0092, 0.5592], ["N", 0.1731, 0.1742, 0.5603], ["N", 0.3308, 0.4942, 0.5593], ["N", 0.5044, 0.8368, 0.5594], ["N", 0.5129, 0.3368, 0.5588], ["N", 0.6684, 0.678, 0.557], ["N", 0.85, 0.004, 0.558], ["N", 0.6642, 0.161, 0.5584], ["N", 0.8373, 0.5036, 0.5601], ["N", 0.9912, 0.8243, 0.5583], ["N", 0.0022, 0.34, 0.5607], ["Ga", 0.1681, 0.665, 0.519], ["Ga", 0.3354, 0.0035, 0.5185], ["Ga", 0.1671, 0.1679, 0.5205], ["Ga", 0.3296, 0.4986, 0.5187], ["Ga", 0.5005, 0.8334, 0.5196], ["Ga", 0.5012, 0.3305, 0.5183], ["Ga", 0.67, 0.6707, 0.5175], ["Ga", 0.8356, 0.9979, 0.5181], ["Ga", 0.6644, 0.1662, 0.5181], ["Ga", 0.8339, 0.501, 0.5202], ["Ga", 0.9961, 0.8324, 0.5185], ["Ga", 0.0036, 0.337, 0.5192], ["N", 0.0, 0.5, 0.506], ["N", 0.1667, 0.8333, 0.506], ["N", 0.0, 0.0, 0.506], ["N", 0.1667, 0.3333, 0.506], ["N", 0.3333, 0.6667, 0.506], ["N", 0.3333, 0.1667, 0.506], ["N", 0.5, 0.5, 0.506], ["N", 0.6667, 0.8333, 0.506], ["N", 0.5, 0.0, 0.506], ["N", 0.6667, 0.3333, 0.506], ["N", 0.8333, 0.6667, 0.506], ["N", 0.8333, 0.1667, 0.506], ["Ga", 0.0, 0.5, 0.4661], ["Ga", 0.1667, 0.8333, 0.4661], ["Ga", 0.0, 0.0, 0.4661], ["Ga", 0.1667, 0.3333, 0.4661], ["Ga", 0.3333, 0.6667, 0.4661], ["Ga", 0.3333, 0.1667, 0.4661], ["Ga", 0.5, 0.5, 0.4661], ["Ga", 0.6667, 0.8333, 0.4661], ["Ga", 0.5, 0.0, 0.4661], ["Ga", 0.6667, 0.3333, 0.4661], ["Ga", 0.8333, 0.6667, 0.4661], ["Ga", 0.8333, 0.1667, 0.4661], ["N", 0.1667, 0.6667, 0.4531], ["N", 0.3333, 1.0, 0.4531], ["N", 0.1667, 0.1667, 0.4531], ["N", 0.3333, 0.5, 0.4531], ["N", 0.5, 0.8333, 0.4531], ["N", 0.5, 0.3333, 0.4531], ["N", 0.6667, 0.6667, 0.4531], ["N", 0.8333, 1.0, 0.4531], ["N", 0.6667, 0.1667, 0.4531], ["N", 0.8333, 0.5, 0.4531], ["N", 0.0, 0.8333, 0.4531], ["N", 1.0, 0.3333, 0.4531], ["Ga", 0.1667, 0.6667, 0.4132], ["Ga", 0.3333, 1.0, 0.4132], ["Ga", 0.1667, 0.1667, 0.4132], ["Ga", 0.3333, 0.5, 0.4132], ["Ga", 0.5, 0.8333, 0.4132], ["Ga", 0.5, 0.3333, 0.4132], ["Ga", 0.6667, 0.6667, 0.4132], ["Ga", 0.8333, 1.0, 0.4132], ["Ga", 0.6667, 0.1667, 0.4132], ["Ga", 0.8333, 0.5, 0.4132], ["Ga", 0.0, 0.8333, 0.4132], ["Ga", 1.0, 0.3333, 0.4132], ["N", 0.0, 0.5, 0.4001], ["N", 0.1667, 0.8333, 0.4001], ["N", 0.0, 0.0, 0.4001], ["N", 0.1667, 0.3333, 0.4001], ["N", 0.3333, 0.6667, 0.4001], ["N", 0.3333, 0.1667, 0.4001], ["N", 0.5, 0.5, 0.4001], ["N", 0.6667, 0.8333, 0.4001], ["N", 0.5, 0.0, 0.4001], ["N", 0.6667, 0.3333, 0.4001], ["N", 0.8333, 0.6667, 0.4001], ["N", 0.8333, 0.1667, 0.4001], ["Ga", 0.0, 0.5, 0.3602], ["Ga", 0.1667, 0.8333, 0.3602], ["Ga", 0.0, 0.0, 0.3602], ["Ga", 0.1667, 0.3333, 0.3602], ["Ga", 0.3333, 0.6667, 0.3602], ["Ga", 0.3333, 0.1667, 0.3602], ["Ga", 0.5, 0.5, 0.3602], ["Ga", 0.6667, 0.8333, 0.3602], ["Ga", 0.5, 0.0, 0.3602], ["Ga", 0.6667, 0.3333, 0.3602], ["Ga", 0.8333, 0.6667, 0.3602], ["Ga", 0.8333, 0.1667, 0.3602], ["N", 0.1667, 0.6667, 0.3472], ["N", 0.3333, 1.0, 0.3472], ["N", 0.1667, 0.1667, 0.3472], ["N", 0.3333, 0.5, 0.3472], ["N", 0.5, 0.8333, 0.3472], ["N", 0.5, 0.3333, 0.3472], ["N", 0.6667, 0.6667, 0.3472], ["N", 0.8333, 1.0, 0.3472], ["N", 0.6667, 0.1667, 0.3472], ["N", 0.8333, 0.5, 0.3472], ["N", 0.0, 0.8333, 0.3472], ["N", 1.0, 0.3333, 0.3472], ["H", 0.3333, 1.0, 0.3264], ["H", 0.1667, 0.1667, 0.3264], ["H", 0.3333, 0.5, 0.3264], ["H", 0.5, 0.8333, 0.3264], ["H", 0.6667, 0.6667, 0.3264], ["H", 0.6667, 0.1667, 0.3264], ["H", 0.8333, 0.5, 0.3264], ["H", 0.0, 0.8333, 0.3264], ["H", 1.0, 0.3333, 0.3264], ["Ga", 0.9819, 0.4855, 0.0021], ["Ga", 0.1699, 0.835, 0.9992], ["Ga", 0.9976, 0.9974, 0.9976], ["Ga", 0.167, 0.3328, 0.9995], ["Ga", 0.3202, 0.6567, 0.9988], ["Ga", 0.3396, 0.1662, 0.0064], ["Ga", 0.5049, 0.5064, 0.9992], ["Ga", 0.6622, 0.84, 0.0063], ["Ga", 0.515, 0.9996, 0.9971], ["Ga", 0.6913, 0.3364, 0.9995], ["Ga", 0.8381, 0.6688, 0.0015], ["Ga", 0.8351, 0.189, 0.9974], ["N", 0.1565, 0.6605, 0.0122], ["N", 0.3426, 0.9995, 0.0122], ["N", 0.1686, 0.1642, 0.0117], ["N", 0.3351, 0.4984, 0.0124], ["N", 0.4875, 0.8235, 0.0138], ["N", 0.5111, 0.337, 0.0098], ["N", 0.6705, 0.6737, 0.0131], ["N", 0.8348, 0.0106, 0.0106], ["N", 0.6649, 0.1642, 0.0144], ["N", 0.8309, 0.5048, 0.0165], ["N", 0.0043, 0.8383, 0.013], ["N", 0.0061, 0.3323, 0.015], ["Ga", 0.1649, 0.6654, 0.0525], ["Ga", 0.3349, 0.9978, 0.053], ["Ga", 0.165, 0.1665, 0.053], ["Ga", 0.3331, 0.5001, 0.0525], ["Ga", 0.4965, 0.8321, 0.0537], ["Ga", 0.5041, 0.3358, 0.0529], ["Ga", 0.6675, 0.6666, 0.0536], ["Ga", 0.8357, 0.004, 0.0526], ["Ga", 0.6664, 0.1659, 0.0533], ["Ga", 0.8333, 0.5004, 0.0548], ["Ga", 0.001, 0.8341, 0.0527], ["Ga", 0.0005, 0.3328, 0.0537], ["N", 0.0, 0.5, 0.066], ["N", 0.1667, 0.8333, 0.066], ["N", 0.0, 0.0, 0.066], ["N", 0.1667, 0.3333, 0.066], ["N", 0.3333, 0.6667, 0.066], ["N", 0.3333, 0.1667, 0.066], ["N", 0.5, 0.5, 0.066], ["N", 0.6667, 0.8333, 0.066], ["N", 0.5, 0.0, 0.066], ["N", 0.6667, 0.3333, 0.066], ["N", 0.8333, 0.6667, 0.066], ["N", 0.8333, 0.1667, 0.066], ["Ga", 0.0, 0.5, 0.1059], ["Ga", 0.1667, 0.8333, 0.1059], ["Ga", 0.0, 0.0, 0.1059], ["Ga", 0.1667, 0.3333, 0.1059], ["Ga", 0.3333, 0.6667, 0.1059], ["Ga", 0.3333, 0.1667, 0.1059], ["Ga", 0.5, 0.5, 0.1059], ["Ga", 0.6667, 0.8333, 0.1059], ["Ga", 0.5, 0.0, 0.1059], ["Ga", 0.6667, 0.3333, 0.1059], ["Ga", 0.8333, 0.6667, 0.1059], ["Ga", 0.8333, 0.1667, 0.1059], ["N", 0.1667, 0.6667, 0.1189], ["N", 0.3333, 1.0, 0.1189], ["N", 0.1667, 0.1667, 0.1189], ["N", 0.3333, 0.5, 0.1189], ["N", 0.5, 0.8333, 0.1189], ["N", 0.5, 0.3333, 0.1189], ["N", 0.6667, 0.6667, 0.1189], ["N", 0.8333, 1.0, 0.1189], ["N", 0.6667, 0.1667, 0.1189], ["N", 0.8333, 0.5, 0.1189], ["N", 0.0, 0.8333, 0.1189], ["N", 1.0, 0.3333, 0.1189], ["Ga", 0.1667, 0.6667, 0.1588], ["Ga", 0.3333, 1.0, 0.1588], ["Ga", 0.1667, 0.1667, 0.1588], ["Ga", 0.3333, 0.5, 0.1588], ["Ga", 0.5, 0.8333, 0.1588], ["Ga", 0.5, 0.3333, 0.1588], ["Ga", 0.6667, 0.6667, 0.1588], ["Ga", 0.8333, 1.0, 0.1588], ["Ga", 0.6667, 0.1667, 0.1588], ["Ga", 0.8333, 0.5, 0.1588], ["Ga", 0.0, 0.8333, 0.1588], ["Ga", 1.0, 0.3333, 0.1588], ["N", 0.0, 0.5, 0.1719], ["N", 0.1667, 0.8333, 0.1719], ["N", 0.0, 0.0, 0.1719], ["N", 0.1667, 0.3333, 0.1719], ["N", 0.3333, 0.6667, 0.1719], ["N", 0.3333, 0.1667, 0.1719], ["N", 0.5, 0.5, 0.1719], ["N", 0.6667, 0.8333, 0.1719], ["N", 0.5, 0.0, 0.1719], ["N", 0.6667, 0.3333, 0.1719], ["N", 0.8333, 0.6667, 0.1719], ["N", 0.8333, 0.1667, 0.1719], ["Ga", 0.0, 0.5, 0.2118], ["Ga", 0.1667, 0.8333, 0.2118], ["Ga", 0.0, 0.0, 0.2118], ["Ga", 0.1667, 0.3333, 0.2118], ["Ga", 0.3333, 0.6667, 0.2118], ["Ga", 0.3333, 0.1667, 0.2118], ["Ga", 0.5, 0.5, 0.2118], ["Ga", 0.6667, 0.8333, 0.2118], ["Ga", 0.5, 0.0, 0.2118], ["Ga", 0.6667, 0.3333, 0.2118], ["Ga", 0.8333, 0.6667, 0.2118], ["Ga", 0.8333, 0.1667, 0.2118], ["N", 0.1667, 0.6667, 0.2248], ["N", 0.3333, 1.0, 0.2248], ["N", 0.1667, 0.1667, 0.2248], ["N", 0.3333, 0.5, 0.2248], ["N", 0.5, 0.8333, 0.2248], ["N", 0.5, 0.3333, 0.2248], ["N", 0.6667, 0.6667, 0.2248], ["N", 0.8333, 1.0, 0.2248], ["N", 0.6667, 0.1667, 0.2248], ["N", 0.8333, 0.5, 0.2248], ["N", 0.0, 0.8333, 0.2248], ["N", 1.0, 0.3333, 0.2248], ["H", 0.3333, 1.0, 0.2456], ["H", 0.1667, 0.1667, 0.2456], ["H", 0.3333, 0.5, 0.2456], ["H", 0.5, 0.8333, 0.2456], ["H", 0.6667, 0.6667, 0.2456], ["H", 0.6667, 0.1667, 0.2456], ["H", 0.8333, 0.5, 0.2456], ["H", 0.0, 0.8333, 0.2456], ["H", 1.0, 0.3333, 0.2456], ["O", 0.9747, 0.9735, 0.9602], ["Y", 0.9806, 0.1666, 0.7766], ["La", 0.4206, 0.9143, 0.7068], ["O", 0.0863, 0.9681, 0.9074], ["Y", 0.3067, 0.5987, 0.818], ["O", 0.7519, 0.8859, 0.8629], ["Y", 0.5099, 0.8504, 0.872], ["O", 0.9856, 0.752, 0.6557], ["O", 0.4413, 0.9092, 0.7572], ["O", 0.4527, 0.6377, 0.8554], ["O", 0.4383, 0.0518, 0.915], ["La", 0.8297, 0.5208, 0.6383], ["O", 0.9423, 0.0823, 0.6543], ["N", 0.0727, 0.8569, 0.8491], ["La", 0.6777, 0.4877, 0.9345], ["Y", 0.3109, 0.9085, 0.8257], ["O", 0.4037, 0.6517, 0.6096], ["Y", 0.2544, 0.1713, 0.8172], ["Y", 0.6728, 0.1455, 0.9174], ["La", 0.4766, 0.492, 0.6264], ["N", 0.1201, 0.2132, 0.7402], ["O", 0.7318, 0.7084, 0.7808], ["La", 0.2327, 0.4622, 0.7447], ["O", 0.9262, 0.3888, 0.6662], ["O", 0.0843, 0.3937, 0.7822], ["O", 0.7197, 0.915, 0.6076], ["La", 0.1879, 0.8453, 0.6298], ["N", 0.5053, 0.774, 0.9159], ["N", 0.3975, 0.1324, 0.8439], ["La", 0.0859, 0.1695, 0.9263], ["N", 0.6879, 0.7998, 0.6639], ["La", 0.9799, 0.8335, 0.8037], ["La", 0.5728, 0.1557, 0.7725], ["La", 0.2693, 0.1205, 0.743], ["O", 0.9817, 0.6624, 0.7633], ["O", 0.1495, 0.3341, 0.9624], ["La", 0.5414, 0.4851, 0.8013], ["N", 0.2087, 0.8997, 0.7232], ["Y", 0.7748, 0.5802, 0.7525], ["La", 0.6972, 0.3154, 0.6961], ["O", 0.6825, 0.5122, 0.8401], ["La", 0.7218, 0.8789, 0.9392], ["O", 0.1751, 0.1859, 0.8753], ["O", 0.0169, 0.5388, 0.6122], ["La", 0.5975, 0.6327, 0.6952], ["O", 0.8533, 0.1, 0.9217], ["O", 0.4141, 0.5942, 0.7792], ["Y", 0.5141, 0.1671, 0.637], ["La", 0.0361, 0.7043, 0.7024], ["La", 0.5315, 0.8538, 0.6383], ["O", 0.7203, 0.3509, 0.9047], ["N", 0.167, 0.6878, 0.8086], ["La", 0.0835, 0.6492, 0.8691], ["N", 0.607, 0.8251, 0.7193], ["N", 0.0695, 0.9715, 0.6106], ["O", 0.651, 0.0851, 0.8743], ["Y", 0.2851, 0.0326, 0.8836], ["O", 0.7107, 0.2995, 0.6099], ["O", 0.1784, 0.4264, 0.9115], ["La", 0.9071, 0.2488, 0.6295], ["O", 0.2789, 0.6358, 0.9609], ["O", 0.4117, 0.2699, 0.7814], ["N", 0.1435, 0.324, 0.6164], ["O", 0.3025, 0.0428, 0.6542], ["Y", 0.3896, 0.5521, 0.9321], ["O", 0.5981, 0.3705, 0.6591], ["La", 0.6333, 0.2884, 0.8577], ["O", 0.3866, 0.4968, 0.6677], ["N", 0.9931, 0.0581, 0.8168], ["O", 0.7814, 0.7112, 0.9159], ["Y", 0.8523, 0.85, 0.6324], ["La", 0.9436, 0.4689, 0.7992], ["Y", 0.3766, 0.8595, 0.939], ["O", 0.8471, 0.6412, 0.9652], ["O", 0.5281, 0.169, 0.7269], ["La", 0.1909, 0.5306, 0.6685], ["O", 0.4759, 0.4664, 0.9014], ["La", 0.6537, 0.6472, 0.8728], ["O", 0.5005, 0.8833, 0.8243], ["Y", 0.0656, 0.4788, 0.9418], ["O", 0.4536, 0.981, 0.6094], ["N", 0.213, 0.9743, 0.7876], ["Y", 0.2757, 0.414, 0.87], ["Y", 0.0073, 0.7993, 0.9373], ["O", 0.7949, 0.2887, 0.8287], ["O", 0.149, 0.4981, 0.8522], ["N", 0.7368, 0.6302, 0.6107], ["La", 0.7561, 0.0612, 0.8291], ["O", 0.3025, 0.8384, 0.8717], ["N", 0.8485, 0.3495, 0.972], ["Y", 0.2122, 0.7948, 0.764], ["O", 0.3018, 0.7678, 0.662], ["O", 0.0566, 0.6399, 0.9178], ["La", 0.1781, 0.1595, 0.6423], ["O", 0.7192, 0.4015, 0.7771], ["Y", 0.9857, 0.9843, 0.864], ["La", 0.782, 0.0082, 0.6919], ["O", 0.391, 0.2495, 0.6106], ["N", 0.5795, 0.9779, 0.9622], ["O", 0.3293, 0.3946, 0.8261], ["N", 0.776, 0.5577, 0.7082], ["O", 0.5237, 0.5315, 0.9622], ["N", 0.1858, 0.5974, 0.7135], ["La", 0.6018, 0.8338, 0.7667], ["N", 0.7493, 0.0863, 0.7786], ["O", 0.1949, 0.8573, 0.9623], ["N", 0.6256, 0.0765, 0.6702]]}, "structure_after_r2scan": {"lattice_angstrom": [[9.567, 5.524, 0.0], [-9.567, 5.524, 0.0], [0.0, 0.0, 49.051]], "sites_fractional": [["Ga", 0.0084, 0.5154, 0.5752], ["Ga", 0.1583, 0.8413, 0.5681], ["Ga", 0.0133, 0.997, 0.5753], ["Ga", 0.1534, 0.3238, 0.5787], ["Ga", 0.3433, 0.6629, 0.5745], ["Ga", 0.3371, 0.1784, 0.574], ["Ga", 0.5048, 0.5052, 0.5628], ["Ga", 0.6758, 0.8467, 0.5731], ["Ga", 0.4903, 0.9936, 0.5726], ["Ga", 0.6765, 0.3299, 0.5735], ["Ga", 0.8166, 0.6587, 0.5747], ["Ga", 0.836, 0.1683, 0.5644], ["N", 0.179, 0.6774, 0.5605], ["N", 0.3312, 0.0079, 0.5591], ["N", 0.1691, 0.1703, 0.5601], ["N", 0.3267, 0.4903, 0.5595], ["N", 0.5028, 0.8344, 0.5596], ["N", 0.511, 0.3374, 0.5589], ["N", 0.666, 0.6781, 0.557], ["N", 0.8473, 0.0059, 0.5586], ["N", 0.6613, 0.1582, 0.5582], ["N", 0.8356, 0.5011, 0.5601], ["N", 0.9856, 0.822, 0.5575], ["N", 0.0009, 0.3432, 0.56], ["Ga", 0.1686, 0.6676, 0.52], ["Ga", 0.3335, 0.0019, 0.5192], ["Ga", 0.1666, 0.1675, 0.5206], ["Ga", 0.3289, 0.498, 0.5193], ["Ga", 0.5005, 0.8331, 0.5199], ["Ga", 0.5011, 0.331, 0.5187], ["Ga", 0.6698, 0.6708, 0.5179], ["Ga", 0.8358, 0.9986, 0.5189], ["Ga", 0.6642, 0.1655, 0.5184], ["Ga", 0.8343, 0.501, 0.5203], ["Ga", 0.9968, 0.8319, 0.5187], ["Ga", 0.0032, 0.3375, 0.5195], ["N", 0.0, 0.5, 0.506], ["N", 0.1667, 0.8333, 0.506], ["N", 0.0, 0.0, 0.506], ["N", 0.1667, 0.3333, 0.506], ["N", 0.3333, 0.6667, 0.506], ["N", 0.3333, 0.1667, 0.506], ["N", 0.5, 0.5, 0.506], ["N", 0.6667, 0.8333, 0.506], ["N", 0.5, 0.0, 0.506], ["N", 0.6667, 0.3333, 0.506], ["N", 0.8333, 0.6667, 0.506], ["N", 0.8333, 0.1667, 0.506], ["Ga", 0.0, 0.5, 0.4661], ["Ga", 0.1667, 0.8333, 0.4661], ["Ga", 0.0, 0.0, 0.4661], ["Ga", 0.1667, 0.3333, 0.4661], ["Ga", 0.3333, 0.6667, 0.4661], ["Ga", 0.3333, 0.1667, 0.4661], ["Ga", 0.5, 0.5, 0.4661], ["Ga", 0.6667, 0.8333, 0.4661], ["Ga", 0.5, 0.0, 0.4661], ["Ga", 0.6667, 0.3333, 0.4661], ["Ga", 0.8333, 0.6667, 0.4661], ["Ga", 0.8333, 0.1667, 0.4661], ["N", 0.1667, 0.6667, 0.4531], ["N", 0.3333, 1.0, 0.4531], ["N", 0.1667, 0.1667, 0.4531], ["N", 0.3333, 0.5, 0.4531], ["N", 0.5, 0.8333, 0.4531], ["N", 0.5, 0.3333, 0.4531], ["N", 0.6667, 0.6667, 0.4531], ["N", 0.8333, 1.0, 0.4531], ["N", 0.6667, 0.1667, 0.4531], ["N", 0.8333, 0.5, 0.4531], ["N", 0.0, 0.8333, 0.4531], ["N", 1.0, 0.3333, 0.4531], ["Ga", 0.1667, 0.6667, 0.4132], ["Ga", 0.3333, 1.0, 0.4132], ["Ga", 0.1667, 0.1667, 0.4132], ["Ga", 0.3333, 0.5, 0.4132], ["Ga", 0.5, 0.8333, 0.4132], ["Ga", 0.5, 0.3333, 0.4132], ["Ga", 0.6667, 0.6667, 0.4132], ["Ga", 0.8333, 1.0, 0.4132], ["Ga", 0.6667, 0.1667, 0.4132], ["Ga", 0.8333, 0.5, 0.4132], ["Ga", 0.0, 0.8333, 0.4132], ["Ga", 1.0, 0.3333, 0.4132], ["N", 0.0, 0.5, 0.4001], ["N", 0.1667, 0.8333, 0.4001], ["N", 0.0, 0.0, 0.4001], ["N", 0.1667, 0.3333, 0.4001], ["N", 0.3333, 0.6667, 0.4001], ["N", 0.3333, 0.1667, 0.4001], ["N", 0.5, 0.5, 0.4001], ["N", 0.6667, 0.8333, 0.4001], ["N", 0.5, 0.0, 0.4001], ["N", 0.6667, 0.3333, 0.4001], ["N", 0.8333, 0.6667, 0.4001], ["N", 0.8333, 0.1667, 0.4001], ["Ga", 0.0, 0.5, 0.3602], ["Ga", 0.1667, 0.8333, 0.3602], ["Ga", 0.0, 0.0, 0.3602], ["Ga", 0.1667, 0.3333, 0.3602], ["Ga", 0.3333, 0.6667, 0.3602], ["Ga", 0.3333, 0.1667, 0.3602], ["Ga", 0.5, 0.5, 0.3602], ["Ga", 0.6667, 0.8333, 0.3602], ["Ga", 0.5, 0.0, 0.3602], ["Ga", 0.6667, 0.3333, 0.3602], ["Ga", 0.8333, 0.6667, 0.3602], ["Ga", 0.8333, 0.1667, 0.3602], ["N", 0.1667, 0.6667, 0.3472], ["N", 0.3333, 1.0, 0.3472], ["N", 0.1667, 0.1667, 0.3472], ["N", 0.3333, 0.5, 0.3472], ["N", 0.5, 0.8333, 0.3472], ["N", 0.5, 0.3333, 0.3472], ["N", 0.6667, 0.6667, 0.3472], ["N", 0.8333, 1.0, 0.3472], ["N", 0.6667, 0.1667, 0.3472], ["N", 0.8333, 0.5, 0.3472], ["N", 0.0, 0.8333, 0.3472], ["N", 1.0, 0.3333, 0.3472], ["H", 0.3333, 1.0, 0.3264], ["H", 0.1667, 0.1667, 0.3264], ["H", 0.3333, 0.5, 0.3264], ["H", 0.5, 0.8333, 0.3264], ["H", 0.6667, 0.6667, 0.3264], ["H", 0.6667, 0.1667, 0.3264], ["H", 0.8333, 0.5, 0.3264], ["H", 0.0, 0.8333, 0.3264], ["H", 1.0, 0.3333, 0.3264], ["Ga", 0.9791, 0.484, 0.0019], ["Ga", 0.1672, 0.8314, 0.9988], ["Ga", 0.992, 0.9937, 0.9975], ["Ga", 0.164, 0.3298, 0.9996], ["Ga", 0.3181, 0.6526, 0.9993], ["Ga", 0.3377, 0.1657, 0.0062], ["Ga", 0.5049, 0.5055, 0.9985], ["Ga", 0.6528, 0.8508, 0.9991], ["Ga", 0.5117, 0.9925, 0.9993], ["Ga", 0.6896, 0.3347, 0.9994], ["Ga", 0.8323, 0.668, 0.0005], ["Ga", 0.835, 0.1865, 0.9973], ["N", 0.1542, 0.6576, 0.0121], ["N", 0.3403, 0.9982, 0.0118], ["N", 0.1659, 0.161, 0.0118], ["N", 0.3337, 0.4946, 0.0124], ["N", 0.4801, 0.8177, 0.0153], ["N", 0.5097, 0.3354, 0.0105], ["N", 0.667, 0.6794, 0.0112], ["N", 0.8326, 0.0099, 0.0109], ["N", 0.6635, 0.1622, 0.0143], ["N", 0.8283, 0.5045, 0.0161], ["N", 0.0022, 0.8352, 0.0126], ["N", 0.0046, 0.3326, 0.0152], ["Ga", 0.165, 0.665, 0.0523], ["Ga", 0.3348, 0.9975, 0.0528], ["Ga", 0.1641, 0.1658, 0.0528], ["Ga", 0.3333, 0.4999, 0.0523], ["Ga", 0.4975, 0.8308, 0.0537], ["Ga", 0.5042, 0.3361, 0.0526], ["Ga", 0.6671, 0.6695, 0.0518], ["Ga", 0.8334, 0.0024, 0.0515], ["Ga", 0.6666, 0.166, 0.0532], ["Ga", 0.8331, 0.501, 0.0544], ["Ga", 0.0004, 0.8337, 0.0523], ["Ga", 0.0001, 0.3326, 0.0537], ["N", 0.0, 0.5, 0.066], ["N", 0.1667, 0.8333, 0.066], ["N", 0.0, 0.0, 0.066], ["N", 0.1667, 0.3333, 0.066], ["N", 0.3333, 0.6667, 0.066], ["N", 0.3333, 0.1667, 0.066], ["N", 0.5, 0.5, 0.066], ["N", 0.6667, 0.8333, 0.066], ["N", 0.5, 0.0, 0.066], ["N", 0.6667, 0.3333, 0.066], ["N", 0.8333, 0.6667, 0.066], ["N", 0.8333, 0.1667, 0.066], ["Ga", 0.0, 0.5, 0.1059], ["Ga", 0.1667, 0.8333, 0.1059], ["Ga", 0.0, 0.0, 0.1059], ["Ga", 0.1667, 0.3333, 0.1059], ["Ga", 0.3333, 0.6667, 0.1059], ["Ga", 0.3333, 0.1667, 0.1059], ["Ga", 0.5, 0.5, 0.1059], ["Ga", 0.6667, 0.8333, 0.1059], ["Ga", 0.5, 0.0, 0.1059], ["Ga", 0.6667, 0.3333, 0.1059], ["Ga", 0.8333, 0.6667, 0.1059], ["Ga", 0.8333, 0.1667, 0.1059], ["N", 0.1667, 0.6667, 0.1189], ["N", 0.3333, 1.0, 0.1189], ["N", 0.1667, 0.1667, 0.1189], ["N", 0.3333, 0.5, 0.1189], ["N", 0.5, 0.8333, 0.1189], ["N", 0.5, 0.3333, 0.1189], ["N", 0.6667, 0.6667, 0.1189], ["N", 0.8333, 1.0, 0.1189], ["N", 0.6667, 0.1667, 0.1189], ["N", 0.8333, 0.5, 0.1189], ["N", 0.0, 0.8333, 0.1189], ["N", 1.0, 0.3333, 0.1189], ["Ga", 0.1667, 0.6667, 0.1588], ["Ga", 0.3333, 1.0, 0.1588], ["Ga", 0.1667, 0.1667, 0.1588], ["Ga", 0.3333, 0.5, 0.1588], ["Ga", 0.5, 0.8333, 0.1588], ["Ga", 0.5, 0.3333, 0.1588], ["Ga", 0.6667, 0.6667, 0.1588], ["Ga", 0.8333, 1.0, 0.1588], ["Ga", 0.6667, 0.1667, 0.1588], ["Ga", 0.8333, 0.5, 0.1588], ["Ga", 0.0, 0.8333, 0.1588], ["Ga", 1.0, 0.3333, 0.1588], ["N", 0.0, 0.5, 0.1719], ["N", 0.1667, 0.8333, 0.1719], ["N", 0.0, 0.0, 0.1719], ["N", 0.1667, 0.3333, 0.1719], ["N", 0.3333, 0.6667, 0.1719], ["N", 0.3333, 0.1667, 0.1719], ["N", 0.5, 0.5, 0.1719], ["N", 0.6667, 0.8333, 0.1719], ["N", 0.5, 0.0, 0.1719], ["N", 0.6667, 0.3333, 0.1719], ["N", 0.8333, 0.6667, 0.1719], ["N", 0.8333, 0.1667, 0.1719], ["Ga", 0.0, 0.5, 0.2118], ["Ga", 0.1667, 0.8333, 0.2118], ["Ga", 0.0, 0.0, 0.2118], ["Ga", 0.1667, 0.3333, 0.2118], ["Ga", 0.3333, 0.6667, 0.2118], ["Ga", 0.3333, 0.1667, 0.2118], ["Ga", 0.5, 0.5, 0.2118], ["Ga", 0.6667, 0.8333, 0.2118], ["Ga", 0.5, 0.0, 0.2118], ["Ga", 0.6667, 0.3333, 0.2118], ["Ga", 0.8333, 0.6667, 0.2118], ["Ga", 0.8333, 0.1667, 0.2118], ["N", 0.1667, 0.6667, 0.2248], ["N", 0.3333, 1.0, 0.2248], ["N", 0.1667, 0.1667, 0.2248], ["N", 0.3333, 0.5, 0.2248], ["N", 0.5, 0.8333, 0.2248], ["N", 0.5, 0.3333, 0.2248], ["N", 0.6667, 0.6667, 0.2248], ["N", 0.8333, 1.0, 0.2248], ["N", 0.6667, 0.1667, 0.2248], ["N", 0.8333, 0.5, 0.2248], ["N", 0.0, 0.8333, 0.2248], ["N", 1.0, 0.3333, 0.2248], ["H", 0.3333, 1.0, 0.2456], ["H", 0.1667, 0.1667, 0.2456], ["H", 0.3333, 0.5, 0.2456], ["H", 0.5, 0.8333, 0.2456], ["H", 0.6667, 0.6667, 0.2456], ["H", 0.6667, 0.1667, 0.2456], ["H", 0.8333, 0.5, 0.2456], ["H", 0.0, 0.8333, 0.2456], ["H", 1.0, 0.3333, 0.2456], ["O", 0.9696, 0.9642, 0.9603], ["Y", 0.9647, 0.15, 0.7769], ["La", 0.3952, 0.9107, 0.7062], ["O", 0.0811, 0.9573, 0.9088], ["Y", 0.2423, 0.5344, 0.8138], ["O", 0.7358, 0.8692, 0.8629], ["Y", 0.4953, 0.8279, 0.87], ["O", 0.9712, 0.7342, 0.6563], ["O", 0.4186, 0.8866, 0.7556], ["O", 0.4407, 0.6166, 0.8538], ["O", 0.4394, 0.0305, 0.9157], ["La", 0.8276, 0.5067, 0.6369], ["O", 0.9323, 0.0447, 0.6569], ["N", 0.0594, 0.8472, 0.8512], ["La", 0.6775, 0.4755, 0.9323], ["Y", 0.2969, 0.888, 0.8252], ["O", 0.3931, 0.6372, 0.6093], ["Y", 0.2354, 0.1462, 0.8173], ["Y", 0.6738, 0.1305, 0.9131], ["La", 0.4819, 0.483, 0.6268], ["N", 0.0996, 0.1895, 0.741], ["O", 0.713, 0.6951, 0.7838], ["La", 0.2118, 0.4364, 0.7417], ["O", 0.9067, 0.3715, 0.6633], ["O", 0.0678, 0.3811, 0.7828], ["O", 0.7198, 0.9125, 0.6087], ["La", 0.1793, 0.8311, 0.6331], ["N", 0.5039, 0.7643, 0.9153], ["N", 0.379, 0.1082, 0.8443], ["La", 0.0865, 0.1604, 0.9264], ["N", 0.66, 0.7579, 0.6626], ["La", 0.9577, 0.8156, 0.8062], ["La", 0.5631, 0.1408, 0.7723], ["La", 0.2496, 0.099, 0.7439], ["O", 0.9609, 0.6386, 0.7593], ["O", 0.1382, 0.3219, 0.9629], ["La", 0.5182, 0.4654, 0.8004], ["N", 0.1877, 0.8743, 0.7228], ["Y", 0.7567, 0.5879, 0.7503], ["La", 0.6902, 0.3011, 0.6962], ["O", 0.6767, 0.4969, 0.8379], ["La", 0.7308, 0.8621, 0.934], ["O", 0.1665, 0.1738, 0.8767], ["O", 0.0341, 0.5753, 0.611], ["La", 0.5694, 0.5858, 0.6936], ["O", 0.8548, 0.0863, 0.9175], ["O", 0.3863, 0.5688, 0.7784], ["Y", 0.5045, 0.1574, 0.6364], ["La", 0.0174, 0.6662, 0.7032], ["La", 0.5177, 0.8355, 0.6388], ["O", 0.7129, 0.3333, 0.9024], ["N", 0.1292, 0.6605, 0.8102], ["La", 0.0644, 0.6283, 0.8667], ["N", 0.6163, 0.7753, 0.722], ["N", 0.0698, 0.9494, 0.6085], ["O", 0.6417, 0.0701, 0.8717], ["Y", 0.2705, 0.0061, 0.8834], ["O", 0.7054, 0.287, 0.6089], ["O", 0.1807, 0.4183, 0.9119], ["La", 0.8524, 0.184, 0.6344], ["O", 0.2797, 0.6253, 0.9612], ["O", 0.3884, 0.2467, 0.7815], ["N", 0.1014, 0.287, 0.6154], ["O", 0.3024, 0.0401, 0.6562], ["Y", 0.3902, 0.5414, 0.9313], ["O", 0.591, 0.3637, 0.6574], ["La", 0.6125, 0.2688, 0.8556], ["O", 0.3496, 0.4444, 0.6652], ["N", 0.9768, 0.0388, 0.8176], ["O", 0.7838, 0.6945, 0.9126], ["Y", 0.8443, 0.8303, 0.6339], ["La", 0.9061, 0.4507, 0.7947], ["Y", 0.388, 0.8478, 0.9408], ["O", 0.8393, 0.6371, 0.9644], ["O", 0.5075, 0.1488, 0.7252], ["La", 0.1711, 0.5039, 0.6634], ["O", 0.4771, 0.4556, 0.9012], ["La", 0.6462, 0.6314, 0.87], ["O", 0.4964, 0.8844, 0.8231], ["Y", 0.0643, 0.4689, 0.9413], ["O", 0.4454, 0.9707, 0.6092], ["N", 0.1922, 0.9519, 0.7877], ["Y", 0.268, 0.4006, 0.8696], ["Y", 0.008, 0.7855, 0.9369], ["O", 0.746, 0.2588, 0.8214], ["O", 0.1267, 0.4683, 0.8533], ["N", 0.7285, 0.6178, 0.6094], ["La", 0.7393, 0.0439, 0.8274], ["O", 0.2891, 0.8169, 0.8703], ["N", 0.8468, 0.3455, 0.9721], ["Y", 0.1901, 0.7772, 0.7646], ["O", 0.2947, 0.7517, 0.6629], ["O", 0.0441, 0.6223, 0.9175], ["La", 0.1708, 0.1524, 0.6425], ["O", 0.6886, 0.3985, 0.7725], ["Y", 0.9728, 0.9769, 0.8651], ["La", 0.7648, 0.9606, 0.6951], ["O", 0.3836, 0.2393, 0.6101], ["N", 0.5941, 0.9438, 0.9674], ["O", 0.3012, 0.3661, 0.8256], ["N", 0.7555, 0.5314, 0.7072], ["O", 0.5154, 0.5064, 0.9613], ["N", 0.1481, 0.5462, 0.7095], ["La", 0.5772, 0.8083, 0.7677], ["N", 0.7338, 0.0673, 0.7754], ["O", 0.1968, 0.8453, 0.962], ["N", 0.6374, 0.065, 0.6664]]}, "definitions": "The barrier for holes is the channel's valence edge less the insulator's, and that for electrons is the insulator's conduction edge less the channel's. By our own rule, the glass's valence edge passes over one filled level for every 20 anions, which in oxides usually puts it 0.2 to 0.7 eV under the highest, and with nitrogen can put it further. Its conduction edge passes over up to as many empty levels that are spread over fewer than ten atoms.", "run_times": ["r²SCAN and HSE06 on the channel's crystal (4 atoms): 11 s on 16 vCPUs (Intel Xeon).", "melt, quench and vibrations of the glass with PET-MAD, 6 runs (92 atoms): 1,525 to 1,939 s each on 4 vCPUs (AMD EPYC).", "r²SCAN relaxation of the glass in the DFT code, 6 runs (92 atoms): 209 to 1,640 s each on 16 vCPUs (AMD EPYC, Intel Xeon).", "levels of the glass in the DFT code, once with HSE06 and twice with dielectric-dependent PBE0, 6 runs (92 atoms): 271 to 1,135 s each on 16 vCPUs (AMD EPYC, Intel Xeon).", "melt and quench of the insulator on the channel with PET-MAD, 10 runs (275 atoms): 902 to 1,723 s each on 16 vCPUs (AMD EPYC).", "r²SCAN relaxation of the stack in the DFT code, 10 runs (365 atoms): 651 to 1,930 s each on 16 vCPUs (AMD EPYC, Intel Xeon)."]}